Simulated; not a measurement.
{"formula": "La2PdGe3", "space_group": "Pmm2", "property": "relaxed structure and formation energy", "method": {"name": "r²SCAN", "program": "dft", "known_error": "On alloys and other crystals with few anions or none in our tests, it missed measured formation enthalpies by 0.05 eV per atom and volumes by 1.5% on average. Its competing phases and elements may have used any of our builds. Put on one zero, their energies agreed within 0.13 meV per atom in nine of ten, but about one magnetic run in fifty ended in another state."}, "notes": ["A learned potential took the relaxation's first steps, and DFT finished it. No distortion of lower symmetry was looked for, except any that an order of spins or orbitals brings, so the crystal may be unstable against one.", "The hull is built from a list of measured and predicted phases of these elements, in the same method. Most of those were relaxed by a learned potential and then loosely by DFT, which in a few left the potential's cell as it was.", "In our tests the cohesive energies of 22 transition metals missed by 0.4 eV per atom on average, and a compound carries its elements' errors in proportion.", "The states at the Fermi level are averaged over about 0.1 eV.", "A label such as La1 counts that element's sites, in the structure's order.", "The formation energy is relative to double hcp La, fcc Pd (ferromagnetic in r²SCAN, unlike the real metal; the moments lower that metal by about 10 meV per Pd atom) and diamond Ge."], "structure": {"cell": {"a": 4.29, "b": 4.42, "c": 7.366}, "sites": [["La", "1a", 0, 0, 0], ["La", "1b", 0, 0.5, 0.5016], ["Pd", "1c", 0.5, 0, 0.3292], ["Ge", "1c", 0.5, 0, 0.6642], ["Ge", "1d", 0.5, 0.5, 0.1738], ["Ge", "1d", 0.5, 0.5, 0.8345]], "relaxed_in": "r²SCAN", "before_relaxation": {"source": "a guess, made by putting other elements into another crystal's structure, and relaxing or resizing it with learned potentials", "space_group": "Pmm2", "cell": {"a": 4.282, "b": 4.384, "c": 7.396}, "sites": [["La", "1a", 0, 0, 0], ["La", "1b", 0, 0.5, 0.4988], ["Pd", "1c", 0.5, 0, 0.3273], ["Ge", "1c", 0.5, 0, 0.6611], ["Ge", "1d", 0.5, 0.5, 0.1714], ["Ge", "1d", 0.5, 0.5, 0.8347]]}}, "values": {"formation_energy_eV_per_atom": -0.952, "energy_above_hull_meV_per_atom": 27, "cohesive_energy_eV_per_atom": 4.89, "band_gap_eV": 0.0, "states_at_fermi_level_per_eV_per_atom": 0.32, "unenhanced_sommerfeld_coefficient_mJ_per_K2_per_mol_of_atoms": 0.74, "density_g_per_cm3": 7.16, "volume_Å3_per_atom": 23.28, "magnetic_order": "none", "dimensions_of_bonding": 3, "is_polar": true, "nearest_neighbours_Å": {"Pd–Ge": 2.47, "Ge–Ge": 2.5, "La–Ge": 3.23, "La–Pd": 3.24}, "neighbours": {"La1": "2 Pd at 3.24 Å and 10 Ge (2 at 3.27, 4 at 3.31 and 4 at 3.34 Å)", "La2": "8 Ge (2 at 3.23, 2 at 3.26 and 4 at 3.30 Å) and 4 Pd at 3.33 Å", "Pd": "3 Ge (1 at 2.47 and 2 at 2.49 Å) and 6 La (2 at 3.24 and 4 at 3.33 Å)", "Ge1": "1 Pd at 2.47 Å, 2 Ge at 2.54 Å and 6 La (2 at 3.27 and 4 at 3.30 Å)", "Ge2": "2 Pd at 2.49 Å, 1 Ge at 2.50 Å and 6 La (2 at 3.23 and 4 at 3.34 Å)", "Ge3": "3 Ge (1 at 2.50 and 2 at 2.54 Å) and 6 La (2 at 3.26 and 4 at 3.31 Å)"}, "lowest_mixture_of_other_formulas": [{"formula": "La3Pd2Ge4", "space_group": "C2/m", "share_of_atoms": 0.6, "formation_energy_eV_per_atom": -0.991, "structure_is_from": "Alexandria"}, {"formula": "La3Ge5", "space_group": "Fdd2", "share_of_atoms": 0.267, "formation_energy_eV_per_atom": -0.855, "structure_is_from": "the Materials Project"}, {"formula": "LaPdGe2", "space_group": "Cmcm", "share_of_atoms": 0.133, "formation_energy_eV_per_atom": -0.885, "structure_is_by_analogy": true}], "energy_above_that_mixture_meV_per_atom": -12}, "notes_on_the_results": {"notes": ["The crystal lies 27 meV per atom above another structure of this formula, one from Alexandria in space group Fmmm. That structure has a formation energy of −0.979 eV per atom and 23.3 Å³ per atom, and is listed with 12 atoms in its primitive cell. On its own mesh of k-points, that structure's gap is zero in r²SCAN.", "The relaxed crystal is itself among the listed phases, one built by analogy with a form of Nd₂PdGe₃.", "No lower state came from starting with parallel spins."]}, "run_times": {"relaxation_and_ground_state": ["The learned potential PET-MAD, first guess at the structure, which DFT may not use (6 atoms): 10 s on 4 vCPUs (Intel Xeon).", "r²SCAN single point, 5 runs (6 atoms): from 11 s (224 k-points, light settings) to 34 s (64 k-points, spin-polarised) on 4 vCPUs (Intel Xeon), summing to 2.1 min.", "r²SCAN relaxation (6 atoms, 280 k-points, 5 steps): 35 s on 4 vCPUs (Intel Xeon).", "r²SCAN single point with band energies (6 atoms, 336 k-points, bands at 282 k-points): 30 s on 16 vCPUs (Intel Xeon).", "Together these used 19 vCPU-minutes."]}}